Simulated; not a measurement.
{"formula": "NiV2S6", "space_group": "C2/m", "property": "relaxed structure and formation energy", "method": {"name": "r²SCAN+rVV10", "program": "dft", "known_error": "On layered crystals in our tests, it missed measured formation enthalpies by 0.08 eV per atom and volumes by 1.9% on average. Its competing phases and elements may have used any of our builds. Put on one zero, their energies agreed within 0.13 meV per atom in nine of ten, but about one magnetic run in fifty ended in another state."}, "notes": ["A learned potential took the relaxation's first steps, and DFT finished it. No distortion of lower symmetry was looked for, except any that an order of spins or orbitals brings, so the crystal may be unstable against one.", "The hull is built from a list of measured and predicted phases of these elements, in the same method. Most of those were relaxed by a learned potential and then loosely by DFT, which in a few left the potential's cell as it was.", "In our tests the cohesive energies of 22 transition metals missed by 0.4 eV per atom on average, and a compound carries its elements' errors in proportion.", "The states at the Fermi level are averaged over about 0.1 eV.", "A label such as S1 counts that element's sites, in the structure's order.", "The formation energy is relative to ferromagnetic fcc Ni, bcc V and orthorhombic S₈.", "Our list of phases has no other structure of this formula, so none was compared."], "values": {"formation_energy_eV_per_atom": -0.765, "energy_above_hull_meV_per_atom": 97, "cohesive_energy_eV_per_atom": 4.46, "band_gap_eV": 0.0, "states_at_fermi_level_per_eV_per_atom": 0.19, "unenhanced_sommerfeld_coefficient_mJ_per_K2_per_mol_of_atoms": 0.44, "density_g_per_cm3": 3.81, "volume_Å3_per_atom": 17.07, "magnetic_order": "none", "dimensions_of_bonding": 2, "is_polar": false, "nearest_neighbours_Å": {"Ni–S": 2.17, "V–S": 2.35}, "neighbours": {"Ni": "4 S (2 at 2.17 and 2 at 2.18 Å) and 4 V at 3.00 Å [NiS₄ square, angles 86 to 94°]", "V": "7 S at 2.35 to 2.47 Å and 2 Ni at 3.00 Å", "S1": "1 Ni at 2.18 Å and 2 V at 2.37 Å", "S2": "1 Ni at 2.17 Å, 2 V at 2.35 Å and 1 S at 2.83 Å", "S3": "3 V (2 at 2.38 and 1 at 2.47 Å) and 3 S (1 at 2.83 and 2 at 2.89 Å)"}, "shortest_distances_of_other_pairs_Å": {"Ni–Ni": 3.09, "V–V": 3.09}, "lowest_mixture_of_other_formulas": [{"formula": "V5S8", "space_group": "C2/m", "share_of_atoms": 0.481, "formation_energy_eV_per_atom": -1.218, "structure_is_from": "the Materials Project"}, {"formula": "NiS2", "space_group": "Pa-3", "share_of_atoms": 0.333, "formation_energy_eV_per_atom": -0.46, "structure_is_from": "the Materials Project"}, {"formula": "VS4", "space_group": "C2/c", "share_of_atoms": 0.185, "formation_energy_eV_per_atom": -0.661, "structure_is_from": "the Materials Project"}], "energy_above_that_mixture_meV_per_atom": 97}, "structure": {"cell": {"a": 11.747, "b": 3.086, "c": 9.548, "beta": 117.4}, "sites": [["Ni", "2a", 0, 0, 0], ["V", "4i", 0.3234, 0, 0.7112], ["S", "4i", 0.0078, 0, 0.2325], ["S", "4i", 0.2081, 0, 0.1248], ["S", "4i", 0.3337, 0, 0.4582]], "relaxed_in": "r²SCAN+rVV10", "before_relaxation": {"source": "a calculated one from the Alexandria database", "space_group": "C2/m", "cell": {"a": 12.924, "b": 3.092, "c": 10.041, "beta": 121.81}, "sites": [["Ni", "2a", 0, 0, 0], ["V", "4i", 0.3266, 0, 0.7113], ["S", "4i", 0.0142, 0, 0.2275], ["S", "4i", 0.1995, 0, 0.1308], ["S", "4i", 0.3254, 0, 0.4632]]}}, "notes_on_the_results": {"notes": ["Through its 4 S, Ni shares edges with 4 V. Through its 7 S, V shares faces with 2 V, and edges with 2 Ni and 2 V.", "The strongest bonds, judged by their lengths, form layers, and the shortest contact between those is S–S at 3.34 Å.", "No lower state came from starting with parallel or opposed spins.", "It has no gap, as the valence and conduction bands overlap, by at least 0.64 eV."]}, "run_times": {"relaxation_and_ground_state": ["The learned potential PET-OMat, first guess at the structure, which DFT may not use (9 atoms): 6 s on 4 vCPUs (AMD EPYC).", "r²SCAN+rVV10 single point, 5 runs (9 atoms): from 10 s (225 k-points, light settings) to 15 s (54 k-points, spin-polarised) on 4 vCPUs (AMD EPYC), summing to 56 s.", "r²SCAN+rVV10 single point, 8 runs (spin-polarised, light settings): from 7 s (9 atoms, 225 k-points) to 11 s (18 atoms, 120 k-points) on 16 vCPUs (AMD EPYC), summing to 70 s.", "r²SCAN+rVV10 relaxation, 3 runs (9 atoms): from 8 s (288 k-points, 3 steps) to 14 s (735 k-points, 4 steps) on 16 vCPUs (AMD EPYC), summing to 36 s.", "r²SCAN+rVV10 single point with band energies, 4 runs (9 atoms, 300 k-points): from 6 s (bands at 55 k-points) to 23 s (bands at 1,388 k-points) on 16 vCPUs (AMD EPYC), summing to 44 s.", "Together these used 44 vCPU-minutes."]}}